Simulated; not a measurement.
{"formula": "Pt6AuZn", "space_group": "P4/mmm", "property": "plasma frequency and Fermi velocity", "method": {"name": "r²SCAN", "program": "The DFT code and BoltzTraP2 26.3.1", "known_error": "In our tests on 28 metals, its plasma frequencies missed the measured ones by 13% in the median and were mostly too high, most of all in the magnets Fe and FeSn, at 1.7 and 2.6 times the measured."}, "notes": ["BoltzTraP2 interpolated the bands from 1014 irreducible k-points. The sums over the Fermi surface are at 300 K, without spin–orbit coupling. The plasma frequency is Drude's, unscreened. All electrons are taken to have one mean free path λ, which isn't calculated. Correlations that make electrons heavier are left out."], "structure": {"cell": {"a": 3.931, "c": 7.911}, "sites": [["Pt", "1a", 0, 0, 0], ["Pt", "1b", 0, 0, 0.5], ["Pt", "4i", 0, 0.5, 0.2594], ["Au", "1c", 0.5, 0.5, 0], ["Zn", "1d", 0.5, 0.5, 0.5]], "relaxed_in": "r²SCAN", "starting_structure": "a calculated one from the Alexandria database"}, "values": {"plasma_frequency_eV": 5.52, "rms_fermi_velocity_1e5_m_per_s": 4.53, "resistivity_times_mean_free_path_1e-16_ohm_m2": 8.14, "lowest_plasma_frequency_eV": 5.51, "highest_plasma_frequency_eV": 5.54, "resistivity_times_mean_free_path_along_best_axis_1e-16_ohm_m2": 8.11, "resistivity_times_mean_free_path_along_worst_axis_1e-16_ohm_m2": 8.15}, "ground_state": {"method": "r²SCAN", "program": "dft", "energy_above_hull_meV_per_atom": 44, "magnetic_order": "none"}, "notes_on_the_results": {"notes": ["The plasma frequency is 5.51 eV in the ab plane and 5.54 along c, with a root mean square of 5.52. On their own k-mesh, these sums have 0.87 states per eV and atom at the Fermi level.", "The resistivity times λ is 8.15 × 10⁻¹⁶ Ω m² in the ab plane and 8.11 along c, with a harmonic mean of 8.14."]}, "run_times": {"this_property": ["r²SCAN single point with band energies, 2 runs (8 atoms, 384 k-points): 10 s (bands at 72 k-points) and 14 s (bands at 168 k-points) on 4 vCPUs (AMD EPYC).", "r²SCAN single point with band energies, 5 runs (8 atoms, 384 k-points): from 6 s (bands at 405 k-points) to 19 s (bands at 1,014 k-points) on 16 vCPUs (AMD EPYC), summing to 60 s.", "BoltzTraP2, band interpolation and Boltzmann transport, 4 runs (8 atoms): from 10 s (7 bands, 72 irreducible k-points) to 16 s (8 bands, 1,014 irreducible k-points) on 4 vCPUs (Intel Xeon), summing to 51 s.", "Together these used 21 vCPU-minutes."]}}